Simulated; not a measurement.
{"material": "amorphous SiO₂/largely crystalline HfO₂ with an oxide layer of U", "family": "dipole layers between amorphous silica and largely crystalline hafnia", "design": {"dopant": "U", "codopant": null, "share": 50}, "added_cations_1e14_per_cm2": {"U": 7.26}, "method": "Learned potentials made this structure. NEP89 quenched the two films, and PET-MAD relaxed them, and then, with every mass set to 25 u, melted the middle of the stack at 5000 K, held it at 3200 K for 4.5 ps, cooled it to 1400 K in 9 ps and then to 100 K, and relaxed it. r²SCAN at 500 eV (PAW, Γ point, dipole correction) then relaxed it for up to 12 steps, towards 0.12 eV/Å. Atoms tagged 0 stayed where the potentials put them, and those tagged 2 moved as one body. The undoped stacks' and crystalline oxides' values were calculated beforehand in the DFT code, with the same PAW files. A threshold shift is the vacuum step of a blank, which is the same stack with a layer of HfO₂, less this stack's.", "check_against_measurements": "This method missed its check: for six elements, differences between mean shifts were 0.32 V off, where 0.25 was allowed and predicting no change gives 0.44. That supports a large change's direction, and not its size. The other quantities are unchecked. No measured shift was compared for U.", "limits": "There is no silicon channel, gate metal or fixed charge, and the layer was put at the interface by hand. The potentials have no explicit long-range electrostatics. PET-MAD's energies favour large dipoles more than r²SCAN's do, so it probably exaggerates differences between layers. The slab's free faces can set its gap. The melt's height is fixed by an assumed volume for each oxide, which the added thickness mostly repeats.", "note": "This is one small glass. Its step scatters from glass to glass by 0.6 to 1.2 V, depending on the layer, so only the mean of many is a prediction. A state's shares are as the DFT code divides it among the atoms, and another division would give other shares.", "zero_of_the_shifts": "The blank only adds HfO₂ to HfO₂, which should shift nothing, yet its vacuum step lies 0.26 ± 0.05 V from that of the stack with no layer, for an unknown cause. So the zero of these shifts is unsure by about that much, and those from the blank were mostly more negative than the measured ones.", "threshold_shift_of_all_cells_V": {"mean": -0.264, "standard_error": 0.067, "cells": 119, "mean_from_the_stack_with_no_layer": -0.005}, "r2SCAN": {"vacuum_step_hafnia_less_silica_eV": -1.185, "slab_gap_eV": 1.408, "highest_filled_state_shares": {"O": 0.94, "Si": 0.0, "Hf": 0.05, "U": 0.01}, "lowest_empty_state_shares": {"O": 0.09, "Si": 0.0, "Hf": 0.0, "U": 0.91}, "threshold_shift_V": -0.639, "largest_force_left_eV_per_angstrom": 0.449, "dopants": {"U": {"effective_coordination_number": 4.5, "oxygen_bond_angstrom": 2.012, "share_of_its_oxygens_on_Si": 0.19, "share_of_its_oxygens_on_Hf": 0.47}}, "Si_O_Si_bridges": 44, "oxygens_on_one_Si": 8, "O_O_bonds": 0}, "structure_from_the_learned_potentials": {"cell_angstrom": [10.5, 10.5, 31.0], "elements": "O Si O O O O O O Si Si O O O Si O O O Si O O Si O O O Si Si O Si Si Si Si O O O O O O Si Si O Si O Si O O O O O Si Si O O O Si O O O Si O O Si O Si O O Si Si O O O O O Hf O O O Hf O O O O O O O O O Hf O Hf O O O O O O O Hf O O O O O Hf O Hf O O O Hf O Hf Hf Hf O O O Hf O Hf Hf O O O Hf Hf O Hf O Hf O O Hf O O O Hf O Hf Hf Hf O Hf O O U O O U O O O O U O O O U O O O O O O U O O O O O U U O O O O U", "tags": "11000011000111110101000110110001100010001001010111000100100101010110100021211122221122221212212211122111121222221212111121122122212211111212211111111111111111111111111111111111", "positions_angstrom": [[0.194, 4.679, 11.972], [0.88, 1.126, 9.569], [7.84, 9.416, 5.893], [8.157, 5.403, 7.683], [1.144, 0.239, 6.14], [3.814, 4.537, 5.881], [7.066, 8.7, 10.32], [6.572, 0.884, 10.031], [5.002, 1.686, 6.416], [2.759, 5.348, 6.843], [5.724, 2.92, 5.67], [5.671, 8.352, 12.883], [4.515, 9.698, 10.084], [3.35, 10.165, 11.142], [8.077, 4.434, 12.438], [6.223, 7.182, 16.75], [7.448, 3.324, 9.191], [9.195, 5.269, 11.61], [1.737, 1.59, 8.262], [3.06, 8.912, 12.125], [8.158, 5.497, 6.055], [0.932, 2.723, 5.942], [3.029, 6.828, 6.262], [9.188, 5.069, 10.007], [8.37, 8.35, 11.275], [9.995, 9.21, 8.946], [9.72, 8.695, 10.439], [1.256, 3.465, 11.626], [6.322, 9.556, 6.459], [4.019, 7.942, 6.877], [8.679, 4.283, 8.733], [4.912, 5.635, 10.31], [8.708, 6.836, 11.803], [1.177, 5.092, 6.742], [6.14, 9.698, 8.077], [0.122, 8.522, 5.897], [6.508, 5.959, 21.586], [4.744, 5.787, 8.739], [5.435, 4.437, 6.124], [9.903, 0.354, 8.995], [4.292, 4.296, 11.079], [5.652, 0.36, 5.799], [0.051, 3.935, 6.52], [6.59, 2.417, 21.786], [9.838, 3.474, 7.915], [5.079, 3.075, 10.344], [8.956, 8.503, 7.933], [1.954, 0.189, 10.429], [6.829, 9.337, 13.594], [6.158, 2.322, 9.362], [4.578, 7.365, 8.314], [5.369, 8.294, 6.046], [9.338, 4.465, 5.566], [4.954, 1.321, 13.264], [8.583, 6.984, 5.655], [2.973, 9.179, 6.787], [0.587, 2.434, 10.513], [1.333, 9.26, 6.744], [5.412, 1.902, 7.961], [1.611, 2.616, 12.949], [9.041, 8.372, 6.311], [4.091, 0.881, 11.962], [1.845, 1.586, 6.642], [3.862, 1.87, 14.3], [5.596, 4.886, 7.686], [2.25, 2.185, 14.385], [6.082, 9.85, 9.675], [3.397, 1.702, 6.233], [6.825, 0.648, 19.946], [3.217, 5.222, 8.426], [0.969, 8.95, 8.3], [6.674, 5.241, 5.426], [6.495, 7.737, 25.148], [2.788, 1.463, 17.374], [10.451, 5.998, 25.522], [4.022, 7.814, 19.832], [7.983, 2.317, 20.297], [4.981, 4.694, 15.428], [2.393, 9.495, 25.569], [5.198, 9.486, 25.518], [2.712, 4.239, 23.745], [10.492, 4.25, 23.558], [1.273, 9.329, 21.242], [6.65, 9.468, 21.821], [2.394, 5.989, 25.563], [7.967, 0.74, 23.757], [6.493, 0.738, 25.145], [7.639, 9.491, 25.574], [3.316, 4.606, 16.436], [10.498, 0.741, 23.561], [6.707, 4.005, 19.897], [10.443, 2.502, 25.512], [2.717, 0.74, 23.754], [9.347, 9.471, 21.953], [5.248, 7.731, 23.56], [7.97, 7.744, 23.764], [5.356, 0.702, 21.473], [9.328, 0.642, 20.005], [4.009, 6.16, 21.879], [5.241, 4.236, 23.552], [2.387, 2.494, 25.564], [4.177, 1.085, 19.758], [10.087, 3.62, 18.009], [4.168, 9.53, 21.945], [2.919, 6.149, 20.08], [0.0, 7.756, 23.569], [9.585, 7.016, 15.161], [7.964, 4.246, 23.752], [3.832, 5.988, 24.035], [7.634, 2.491, 25.563], [9.082, 5.994, 24.048], [1.244, 4.243, 25.141], [0.174, 4.183, 21.514], [5.247, 0.733, 23.557], [7.387, 5.449, 18.086], [5.196, 5.982, 25.514], [7.909, 6.04, 20.202], [9.443, 4.271, 19.907], [5.343, 7.852, 21.436], [0.203, 7.704, 21.422], [5.192, 2.489, 25.51], [4.092, 2.455, 21.915], [9.265, 5.897, 21.903], [1.25, 7.744, 25.152], [1.244, 0.743, 25.146], [7.654, 4.572, 15.551], [3.833, 9.49, 24.04], [7.639, 5.987, 25.572], [9.077, 2.495, 24.038], [1.236, 6.974, 19.116], [10.449, 9.502, 25.532], [3.828, 2.49, 24.034], [9.33, 2.529, 21.893], [10.424, 9.659, 16.73], [1.886, 6.226, 16.349], [5.388, 4.122, 21.48], [1.536, 3.83, 18.854], [6.49, 4.238, 25.14], [0.373, 0.612, 21.277], [9.086, 9.494, 24.052], [2.718, 7.742, 23.756], [8.009, 9.464, 20.391], [6.619, 6.312, 14.032], [3.834, 4.336, 20.134], [0.466, 7.218, 17.163], [8.257, 2.751, 18.22], [2.254, 8.821, 17.329], [6.45, 4.404, 13.815], [6.763, 7.812, 19.845], [2.153, 3.474, 15.37], [4.932, 9.741, 17.466], [2.689, 4.058, 11.052], [2.86, 2.43, 19.48], [1.413, 0.88, 19.39], [4.094, 7.874, 15.219], [9.218, 7.709, 20.104], [7.868, 6.972, 15.883], [5.967, 0.177, 13.773], [6.248, 2.366, 16.438], [4.249, 3.543, 17.798], [9.117, 7.724, 17.566], [3.8, 6.223, 17.901], [8.087, 9.313, 12.559], [6.553, 3.84, 17.395], [2.508, 6.378, 13.413], [4.724, 4.793, 12.571], [10.018, 5.309, 17.112], [1.557, 0.852, 14.945], [6.046, 2.546, 13.105], [1.297, 0.366, 17.036], [4.271, 8.096, 17.539], [1.37, 2.541, 21.285], [1.355, 5.89, 21.408], [0.122, 2.063, 16.995], [7.363, 8.842, 15.007], [4.007, 7.355, 13.301]]}, "structure_after_r2SCAN": {"cell_angstrom": [10.5, 10.5, 31.0], "elements": "O Si O O O O O O Si Si O O O Si O O O Si O O Si O O O Si Si O Si Si Si Si O O O O O O Si Si O Si O Si O O O O O Si Si O O O Si O O O Si O O Si O Si O O Si Si O O O O O Hf O O O Hf O O O O O O O O O Hf O Hf O O O O O O O Hf O O O O O Hf O Hf O O O Hf O Hf Hf Hf O O O Hf O Hf Hf O O O Hf Hf O Hf O Hf O O Hf O O O Hf O Hf Hf Hf O Hf O O U O O U O O O O U O O O U O O O O O O U O O O O O U U O O O O U", "tags": "11000011000111110101000110110001100010001001010111000100100101010110100021211122221122221212212211122111121222221212111121122122212211111212211111111111111111111111111111111111", "positions_angstrom": [[0.187, 4.607, 11.991], [0.887, 1.094, 9.561], [7.84, 9.416, 5.893], [8.157, 5.403, 7.683], [1.144, 0.239, 6.14], [3.814, 4.537, 5.881], [7.057, 8.683, 10.346], [6.589, 0.862, 10.027], [5.002, 1.686, 6.416], [2.759, 5.348, 6.843], [5.724, 2.92, 5.67], [5.615, 8.213, 12.91], [4.518, 9.665, 10.06], [3.328, 10.047, 11.114], [8.068, 4.344, 12.392], [5.98, 6.75, 16.776], [7.448, 3.324, 9.191], [9.198, 5.216, 11.61], [1.737, 1.59, 8.262], [3.047, 8.721, 12.025], [8.158, 5.497, 6.055], [0.932, 2.723, 5.942], [3.029, 6.828, 6.262], [9.212, 5.047, 10.008], [8.36, 8.309, 11.3], [9.995, 9.21, 8.946], [9.694, 8.706, 10.45], [1.246, 3.397, 11.63], [6.322, 9.556, 6.459], [4.019, 7.942, 6.877], [8.679, 4.283, 8.733], [4.896, 5.595, 10.304], [8.715, 6.784, 11.792], [1.177, 5.092, 6.742], [6.14, 9.698, 8.077], [0.122, 8.522, 5.897], [6.168, 5.498, 21.391], [4.744, 5.787, 8.739], [5.435, 4.437, 6.124], [9.903, 0.354, 8.995], [4.28, 4.232, 11.033], [5.652, 0.36, 5.799], [0.051, 3.935, 6.52], [6.214, 2.075, 21.704], [9.838, 3.474, 7.915], [5.067, 3.017, 10.32], [8.956, 8.503, 7.933], [1.951, 0.131, 10.412], [6.763, 9.172, 13.66], [6.174, 2.296, 9.35], [4.578, 7.365, 8.314], [5.369, 8.294, 6.046], [9.338, 4.465, 5.566], [4.897, 1.161, 13.313], [8.583, 6.984, 5.655], [2.973, 9.179, 6.787], [0.585, 2.394, 10.506], [1.333, 9.26, 6.744], [5.412, 1.902, 7.961], [1.584, 2.493, 12.925], [9.041, 8.372, 6.311], [4.042, 0.708, 12.02], [1.845, 1.586, 6.642], [3.785, 1.736, 14.32], [5.596, 4.886, 7.686], [2.176, 2.059, 14.378], [6.088, 9.831, 9.674], [3.397, 1.702, 6.233], [6.419, 0.264, 19.875], [3.217, 5.222, 8.426], [0.969, 8.95, 8.3], [6.674, 5.241, 5.426], [6.116, 7.329, 25.083], [2.532, 1.398, 17.604], [10.072, 5.59, 25.456], [3.656, 7.419, 19.818], [7.593, 1.926, 20.203], [4.827, 4.638, 15.098], [2.014, 9.086, 25.503], [4.819, 9.078, 25.452], [2.333, 3.831, 23.679], [10.113, 3.842, 23.493], [0.905, 8.976, 21.281], [6.291, 9.066, 21.744], [2.015, 5.581, 25.497], [7.589, 0.332, 23.692], [6.115, 0.33, 25.079], [7.261, 9.083, 25.509], [3.188, 4.672, 16.12], [10.12, 0.333, 23.496], [6.11, 3.412, 19.61], [10.065, 2.094, 25.447], [2.338, 0.331, 23.688], [8.951, 9.101, 21.886], [4.87, 7.323, 23.494], [7.591, 7.336, 23.698], [5.002, 0.273, 21.41], [8.924, 0.251, 19.935], [3.678, 5.696, 21.781], [4.862, 3.828, 23.487], [2.009, 2.086, 25.498], [3.715, 0.563, 19.816], [9.75, 3.427, 18.063], [3.818, 9.108, 21.884], [2.524, 5.74, 20.025], [-0.379, 7.347, 23.503], [9.376, 6.741, 15.194], [7.585, 3.837, 23.686], [3.453, 5.58, 23.97], [7.256, 2.083, 25.498], [8.703, 5.586, 23.982], [0.865, 3.835, 25.076], [-0.22, 3.82, 21.416], [4.868, 0.325, 23.492], [7.41, 5.108, 18.093], [4.818, 5.574, 25.448], [7.645, 5.731, 20.095], [8.874, 3.881, 19.938], [4.987, 7.447, 21.381], [-0.129, 7.332, 21.377], [4.814, 2.081, 25.445], [3.684, 2.076, 21.804], [8.956, 5.523, 21.834], [0.871, 7.336, 25.086], [0.866, 0.335, 25.081], [7.54, 4.38, 15.561], [3.454, 9.082, 23.975], [7.261, 5.579, 25.507], [8.698, 2.086, 23.973], [0.916, 6.769, 19.129], [10.071, 9.094, 25.467], [3.449, 2.082, 23.968], [8.964, 2.113, 21.797], [10.381, 9.452, 16.594], [1.687, 6.247, 16.032], [5.02, 3.757, 21.363], [0.878, 3.535, 19.387], [6.111, 3.83, 25.075], [-0.107, 0.182, 21.323], [8.707, 9.086, 23.987], [2.339, 7.334, 23.691], [7.627, 9.096, 20.297], [6.666, 6.134, 13.984], [3.436, 3.896, 19.988], [0.337, 7.07, 17.106], [7.958, 2.375, 18.096], [2.186, 8.666, 17.388], [6.443, 4.223, 13.764], [6.362, 7.466, 19.721], [2.012, 3.344, 15.35], [4.908, 9.382, 17.541], [2.678, 4.002, 11.067], [2.395, 1.977, 19.822], [1.031, 0.499, 19.448], [3.984, 7.559, 15.206], [8.856, 7.364, 20.059], [7.686, 6.694, 15.966], [5.901, 0.02, 13.857], [6.033, 2.172, 16.131], [4.174, 3.607, 17.446], [8.983, 7.527, 17.556], [3.377, 5.985, 17.861], [8.031, 9.192, 12.638], [6.286, 3.481, 17.356], [2.489, 6.194, 13.388], [4.754, 4.718, 12.51], [10.112, 5.106, 17.188], [1.483, 0.738, 14.983], [5.972, 2.38, 13.044], [1.158, 0.226, 17.05], [4.1, 7.807, 17.621], [1.015, 2.041, 21.492], [1.007, 5.542, 21.388], [-0.064, 1.89, 17.107], [7.207, 8.574, 15.072], [3.964, 7.185, 13.247]]}, "run_times": ["melt and quench of 2 cells with the learned potential PET-MAD, 64 runs (176 atoms): 2,322 to 5,152 s each on 4 vCPUs (AMD EPYC, Intel Xeon).", "r²SCAN relaxation, 127 runs (176 atoms): 468 to 9,899 s each on 16 vCPUs (AMD EPYC, Intel Xeon).", "HSE06 single point, 4 runs (176 atoms): 691 to 1,403 s each on 16 vCPUs (AMD EPYC, Intel Xeon)."]}